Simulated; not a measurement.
{"property": "adsorption energy", "adsorbate": "benzotriazole", "adsorbate_name": "benzotriazole", "adsorbate_formula": "C6H5N3", "surface": "bare monoclinic HfO₂(-111)", "series": ["Adsorption of aromatic rings on bare monoclinic HfO₂(-111), changing the ring", "Adsorption of benzotriazole on bare oxides, changing the oxide", "Adsorption of benzotriazole on monoclinic HfO₂(-111), changing how the surface is ended"], "definition": "The energy of the slab with one adsorbate, less those of the relaxed clean slab and the free adsorbate, so that a negative one means binding. It has no zero-point, thermal or spin–orbit term.", "method": "Plane-wave PAW DFT, with a dipole correction and Gaussian smearing of 0.01 eV, extrapolated to none. r²SCAN+rVV10 relaxed the slabs at a cutoff of 570 eV with the Γ point. rev-vdW-DF2, RPBE-D3, HSE06-D3 and ωB97M-V are self-consistent single points on those structures, at 510 eV (570 for ωB97M-V). D3 is the dftd3 library's, with zero damping for RPBE and Becke–Johnson damping for HSE06. The free adsorbate is in a box, at Γ, relaxed from a conformer that the learned potential OrbMol chose. The DFT code's cutoffs are the middle of a smooth edge, and its single points have its search for lower electronic states. The slab's runs have no spin, and that with the adsorbate was tested for a magnetic state.", "slab": "The slab was cut from the bulk crystal, with 3 trilayers, of which the lowest is held. Its back is bare and relaxed. Its cell has 72 O and 36 Hf, and one adsorbate on one side, which is 0.76 per nm².", "search": "The learned potential PET-MAD with D3 and another learned potential proposed poses from 240 starts and 64 further moves. DFT took a few steps in 13 trials, and went on to relax 8. The search was for the whole molecule, and didn't look for its reactions, whose products may lie much lower. Starts were put in contact, so a barrier may lie between the gas and a structure here.", "known_errors": "Against 25 measured energies of small molecules on bare MgO, TiO₂ and ZnO, r²SCAN+rVV10 passed our check. It missed them by 0.12 eV on average (20% of their mean), always binding too strongly, and changes between like cases by 0.08 eV (23%). The other methods' errors in the energies were 9% in rev-vdW-DF2, 17% in RPBE-D3, 24% in HSE06-D3 and 19% in ωB97M-V. In 76 adsorptions of molecules on silicon and, less often, its oxide and nitride, mostly weak ones, the mean differences from our values corrected to CCSD(T) were 8% (0.05 eV) for r²SCAN+rVV10, 10% for rev-vdW-DF2, 12% for ωB97M-V, 15% for RPBE-D3 and 17% for HSE06-D3. In 70 random cases, two searches that were at least as thorough as this one differed by over 0.05 eV in five (by up to 1.2 eV, or about 50%), and in a sixth only one of them found a minimum with the molecule whole. So a lower structure is missed in a few per cent or more. In 25 cases, 1.3 to 2 times the area moved the energy by 0.02 eV on average (1%), and 0.19 at most. In 27 cases on nine crystalline faces, a slab half as thick again moved it by 0.01 eV on average (1%) and 0.08 at most, but on rutile TiO₂(110) the thickness moved it by up to 0.3 eV (12%).", "adsorption_energy_eV": {"r²SCAN+rVV10": -1.82, "rev-vdW-DF2": -1.56, "RPBE-D3": -1.34, "HSE06-D3": -1.78, "ωB97M-V": -1.87}, "agreement": "The 5 functionals agree on the sign. They span 0.53 eV, or 29% of r²SCAN+rVV10's value.", "lower_product_from_another_start": {"about": "So in r²SCAN+rVV10 the whole adsorbate is at best metastable. The barrier to this wasn't calculated and may be high, and other products may lie lower.", "binding": "It is split into C6H4N3 (bonded to the surface's Hf) and H (bonded to the surface's O). Within the adsorbate 1 N–H bond opened.", "energy_from_the_same_zero_eV": {"r²SCAN+rVV10": -2.6, "rev-vdW-DF2": -2.24, "RPBE-D3": -2.05, "HSE06-D3": -2.65, "ωB97M-V": -2.7}}, "log10_of_the_desorption_rate_per_s": {"about": "Only an estimate, which takes the binding energy for the barrier. Its prefactor of 1e16 per second is assumed, and could be off by two or three powers of ten. Each 0.1 eV of error in the energy is about another, and r²SCAN+rVV10 mostly binds too strongly, so the true rate is probably higher, and may lie outside the range. A reaction may come first.", "150 °C": {"r²SCAN+rVV10": -6, "range_over_the_functionals": [-6, 0]}, "300 °C": {"r²SCAN+rVV10": 0, "range_over_the_functionals": [0, 4]}}, "in_r²SCAN+rVV10": {"geometry": {"about": "A bond here is a distance within 0.4 Å of the sum of two covalent radii, or 0.3 Å with H.", "binding": "2 of its N are each bonded to 1 Hf of the surface.", "bonds_to_the_surface": {"adsorbate N (which had bonds to 1 C and 1 N) to surface Hf (which had bonds to 6 O)": {"ang": [2.45], "bond_index_ICOBI": [0.31]}, "adsorbate N (which had bonds to 2 N) to surface Hf (which had bonds to 6 O)": {"ang": [2.53], "bond_index_ICOBI": [0.24]}}, "height_of_its_lowest_N_over_the_outermost_O_ang": 0.88, "its_most_changed_bonds_free_and_adsorbed_ang": {"N–N": [[1.359, 1.323], [1.288, 1.308]]}, "largest_move_in_the_slab_but_for_H_ang": {"O": 0.42}, "shortest_distance_to_its_periodic_images_ang": 6.44}, "parts_of_the_energy_eV": {"straining_the_slab": 0.51, "straining_the_adsorbate": 0.09, "between_its_periodic_images_without_the_slab": 0.0, "joining_the_two_in_those_shapes": -2.42}, "rVV10's_term_within_the_whole_eV": -0.55, "bader_charges_e": {"net_on_the_adsorbate's_atoms": 0.08, "at_its_closest_bonds_before_and_after": {"adsorbate N (which had bonds to 1 C and 1 N)": [-0.53, -0.69], "adsorbate N (which had bonds to 2 N)": [-0.05, -0.12], "surface Hf (which had bonds to 6 O)": [2.69, 2.7]}}, "dipole_of_the_free_adsorbate_debye": 4.06, "shift_of_the_vacuum_level_on_adsorption_eV": -1.34, "structure": {"about": "In Å, from the slab's nearest atom, with z along the outward normal.", "cell_ang": [[11.87, 0.0, 0.0], [-4.945, 11.033, 0.0], [0.0, 0.0, 30.0]], "adsorbate": ["C 0.23 2.48 3.61", "C -0.54 3.51 4.19", "C -1.88 3.69 3.90", "C -2.42 2.80 2.97", "N -3.65 2.67 2.41", "N -3.65 1.72 1.49", "N -2.46 1.17 1.44", "C -1.66 1.79 2.36", "C -0.31 1.60 2.70", "H 1.27 2.38 3.88", "H -0.06 4.18 4.89", "H -2.46 4.49 4.35", "H -4.41 3.33 2.37", "H 0.26 0.79 2.25"], "nearest_atoms_of_the_slab": ["O 0.00 0.00 0.00", "Hf -1.93 0.44 -0.83", "Hf -5.06 1.65 -0.60", "O -3.10 2.28 -0.98", "O -5.67 3.75 0.09", "O -2.97 4.64 0.53", "O -3.88 -0.11 -0.56", "O 2.67 1.03 0.58", "Hf 1.16 1.92 -0.35", "O -6.27 0.10 0.14", "O -0.01 3.81 0.10", "Hf -4.45 5.61 -0.37", "O -0.68 1.99 -1.56", "Hf -1.85 3.90 -0.94"]}}, "orbital_levels_from_the_vacuum_eV": {"about": "A thin slab's edges differ from a thick crystal's, and may be those of either face. An empty level within 1.2 eV of the vacuum is left out.", "r²SCAN+rVV10": {"clean_slab_over_the_whole_zone": {"highest_filled": -6.84, "lowest_empty": -2.36}, "free_adsorbate": {"highest_filled": -6.32, "lowest_empty": -2.14}, "clean_slab_on_the_mesh": {"highest_filled": -6.86, "lowest_empty": -2.3}, "with_the_adsorbate_on_the_mesh": {"highest_filled": -5.52, "lowest_empty": -2.93, "shares_of_those_on_the_adsorbate": [0.0, 0.93]}}, "HSE06": {"clean_slab_over_the_whole_zone": {"highest_filled": -7.52, "lowest_empty": -1.91}, "free_adsorbate": {"highest_filled": -6.76, "lowest_empty": -1.8}, "with_the_adsorbate_on_the_mesh": {"highest_filled": -6.21, "lowest_empty": -2.54, "shares_of_those_on_the_adsorbate": [0.0, 0.93]}}}, "runs_below": "They are those on the slab with its adsorbate, and any that ran out of memory. The references' had like inputs, and are left out with their warnings. The first steps were stopped after six on purpose, which the DFT code can call a failure.", "run_times": ["relaxations with a learned potential, and not DFT (122 atoms): 47 s on one shared H100.", "search for poses with the learned potential PET-MAD-S 1.6.0 and D3 (122 atoms): 1,320 s on 16 vCPUs (AMD EPYC).", "r²SCAN+rVV10 first steps from several poses in the DFT code, 4 runs (122 atoms): 325 to 1,805 s each on 8 vCPUs (Intel Xeon).", "r²SCAN+rVV10 relaxation, 8 runs (122 atoms): 410 to 1,301 s each on 8 vCPUs (AMD EPYC, Intel Xeon).", "r²SCAN+rVV10 single point, 3 runs (122 atoms): 1,302 to 2,092 s each on 8 vCPUs (Intel Xeon).", "rev-vdW-DF2 and RPBE single points, 2 runs (122 atoms): 69 to 124 s each on 8 vCPUs (AMD EPYC, Intel Xeon).", "HSE06 single point, 2 runs (122 atoms): 1,030 to 1,137 s each on 8 vCPUs (AMD EPYC, Intel Xeon).", "run in the DFT code that needed more memory, 2 runs: 938 to 1,028 s each on 8 vCPUs (AMD EPYC, Intel Xeon).", "ωB97M-V single point, 2 runs (122 atoms): 1,371 to 2,502 s each on 16 vCPUs (AMD EPYC, Intel Xeon)."]}